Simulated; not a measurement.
{"material": "amorphous AlN", "defect": "Fe in place of Al", "method": "These results are calculated by density functional theory, in the hybrid HSE06 unless a key names another functional. The film is modelled by 6 periodic cells, with no surface, which were chosen from 12 for a low energy and a wide gap. First the learned potential PET-MAD-S 1.6 quenched them from the melt at about 100 K/ps, with springs to keep hot anions from pairing. r²SCAN then aged each by keeping whichever of over 100 local disturbances lowered it, and r²SCAN+rVV10 relaxed it to zero stress. Plain r²SCAN then relaxed its atoms once more. Each site is a random Al atom of a cell. The film only relaxes about the defect, and isn't melted or annealed with it, so an impurity that was there during growth may be bonded otherwise. Our plane-wave PAW DFT code relaxed each charge at fixed volume and spin, first in r²SCAN (500 eV) from distorted starts and from the neighbouring charges' structures, and then in HSE06 (450 eV) from the best of those, at the k-point (¼, ¼, ¼), with Γ too for the band edges. Spin–orbit coupling and zero-point motion are left out. Charged cells have Kumagai and Oba's correction, and vertical levels that of Gake et al., both in our own code, with the film's dielectric constants from perturbation theory in r²SCAN, at Γ in one to three of its cells.", "known_error": "In our tests, mostly on vacancies, H and main-group guests in oxides and nitrides, a site's thermodynamic level in HSE06 moved by 0.05 eV in VASP at the same structures (root mean square), by 0.2 in a cell four times as large, and by 0.2 with 60% more starts, which moved a mean of six sites by 0.1. Most hardly moved, and a few by 1 eV or more. Those starts moved HSE06's vertical levels by 0.4 eV, and formation energies in both HSE06 and r²SCAN by 0.2, apart from two sites in Si₃N₄. Where we compared them, HSE06's gaps of such cells lay from about 1.5 eV under measured ones (SiO₂ and AlN) to about 1 over (Nb₂O₅), so whether a level near an edge is in a real film's gap isn't settled.", "check_against_measurements": "We found no measured level of an identified defect in an amorphous nitride. In HSE06, eleven vertical levels in amorphous oxides were 0.9 eV from measured absorption, photoemission and detrapping energies (root mean square), which misses our bar of 0.6, though an absorption also has the attraction that these leave out. The error in a change was 1.2 eV, against 2.1 for predicting none. HSE06's thermodynamic levels in two silicate glasses failed against redox potentials in melts: under 80% of pairs were in order, and changes were worse than predicting none. A melt compensates each charge and these cells don't, and the errors follow the defect's charge, by about 1 eV for each unit.", "definitions": "A level is the Fermi level at which two relaxed charges are equal in energy, whatever barrier lies between them. A vertical level keeps the atoms of its first charge, and has no attraction between electron and hole. Each method's edges are its own highest filled and lowest empty levels of the same cell with nothing added. They can be tail states, and they and the film's own traps can lie on the miscoordinated atoms that a fast quench leaves. U is the level at which a charge gains an electron less that at which it loses one. It is given only at sites where every carrier is on or beside the defect, and the spin on the Fe changes in both steps with no bond between anions made or broken, so its mean needn't be the difference of the mean levels. A carrier counts as spread if under about half of it lies in a sphere of 15 atoms' volume. So small a cell can't hold a shallow, hydrogen-like state. A state with no unpaired electron is spin-restricted. Each method has its own state of each charge, which is the lowest that it found, except that one with a spread carrier has to be 0.7 eV lower to count, and one with a carrier trapped elsewhere 0.5 eV. Charges that weren't tried can be lower, as the film itself can trap further carriers. A bond is any contact within 0.45 Å of the covalent radii's sum that no third atom bridges at over 80°. Formation energies have the Fermi level at the method's own valence edge, and exchange atoms with bcc Fe and fcc Al. They leave out what the glass itself gained, where undoing the defect shows a gain. If the Fe held all the change, its formal valence would be the charge plus 3. An atom's spin or share is that in its Voronoi cell.", "charges_tried": ["+1", "0", "−1", "−2"], "site": "6 of 6", "place_angstrom": [4.8, 7.65, 4.52], "bonds_of_the_Al_that_was_there_in_r2scan": "N at 1.84, N at 1.85, N at 1.85, N at 1.89 Å", "the_host_cells_atoms_by_number_of_bonds_in_r2scan": {"Al": {"4": 51, "5": 3}, "N": {"3": 1, "4": 49, "5": 4}}, "structure_before_relaxing_made_from_the_r2scan_host": {"lattice_angstrom": [[10.345, -0.01, -0.03], [-0.01, 10.449, 0.136], [-0.03, 0.136, 10.866]], "positions_angstrom": {"Al1": [2.64, 5.75, 8.43], "Al2": [3.62, 6.28, 2.15], "Al3": [2.04, 7.48, 6.22], "Al4": [5.3, 8.12, 1.53], "Al5": [7.94, 7.96, 10.66], "Al6": [5.84, 3.14, 5.08], "Al7": [6.92, 2.48, 2.46], "Al8": [7.65, 4.36, 9.12], "Al9": [6.53, 1.86, 7.75], "Al10": [9.34, 6.82, 5.36], "Al11": [10.36, 9.59, 3.05], "Al12": [4.44, 0.67, 1.73], "Al13": [5.62, 0.11, 3.79], "Al14": [2.45, 4.37, 10.92], "Al15": [2.85, 9.92, 7.93], "Al16": [1.67, 7.42, 3.79], "Al17": [7.8, 7.5, 7.73], "Al18": [8.33, 1.03, 4.96], "Al19": [0.64, 2.03, 5.98], "Al20": [1.8, 2.66, 8.92], "Al21": [5.23, 5.73, 10.55], "Al22": [6.14, 2.59, 10.86], "Al23": [9.36, 6.73, 2.47], "Al24": [0.4, 8.05, 8.86], "Al25": [0.54, 1.56, 3.34], "Al26": [3.15, 2.39, 3.88], "Al27": [5.68, 9.65, 6.61], "Al28": [4.69, 4.04, 8.49], "Al29": [10.06, 10.11, 10.99], "Al30": [8.53, 9.84, 7.49], "Al31": [0.27, 9.4, 5.95], "Al32": [2.78, 9.32, 10.89], "Al33": [9.11, 4.09, 4.35], "Al34": [3.48, 5.15, 5.01], "Al35": [10.17, 5.59, 10.41], "Al36": [7.68, 0.61, 10.3], "Al37": [5.56, 6.44, 7.21], "Al38": [9.65, 2.34, 0.02], "Al39": [3.6, 1.76, 6.74], "Al40": [7.97, 4.5, 6.61], "Al41": [4.19, 0.7, 9.64], "Al42": [6.62, 5.7, 3.8], "Al43": [1.18, 4.6, 2.5], "Al44": [5.08, 8.02, 9.23], "Al45": [2.92, 10.09, 4.82], "Al46": [0.63, 4.9, 7.14], "Al47": [1.4, 7.38, 0.96], "Al48": [4.95, 3.97, 2.18], "Al49": [7.71, 8.61, 4.57], "Al50": [1.81, 1.55, 1.06], "Al51": [8.36, 4.76, 1.29], "Al52": [7.67, 10.29, 2.05], "Al53": [9.46, 1.95, 8.0], "N54": [5.98, 4.13, 9.87], "N55": [0.46, 7.91, 2.46], "N56": [3.27, 7.87, 1.24], "N57": [9.7, 2.33, 4.52], "N58": [6.03, 7.5, 10.78], "N59": [3.22, 0.49, 0.4], "N60": [3.07, 8.22, 4.76], "N61": [5.84, 9.87, 2.08], "N62": [0.7, 6.13, 8.79], "N63": [7.28, 4.28, 4.94], "N64": [0.55, 7.65, 5.19], "N65": [1.05, 10.38, 4.45], "N66": [7.84, 1.72, 0.98], "N67": [8.13, 6.94, 3.87], "N68": [2.37, 2.3, 5.52], "N69": [3.87, 0.68, 3.49], "N70": [0.99, 8.83, 10.5], "N71": [4.44, 6.21, 8.76], "N72": [2.98, 4.07, 9.14], "N73": [9.6, 5.1, 5.93], "N74": [1.31, 5.5, 0.75], "N75": [8.6, 8.37, 6.25], "N76": [0.31, 0.53, 1.61], "N77": [4.03, 4.94, 0.94], "N78": [1.45, 8.81, 7.45], "N79": [6.04, 1.22, 9.56], "N80": [8.82, 8.44, 8.93], "N81": [5.07, 6.1, 5.5], "N82": [7.96, 3.04, 7.82], "N83": [8.89, 6.48, 0.65], "N84": [5.23, 2.29, 1.53], "N85": [1.81, 2.74, 2.59], "N86": [3.94, 10.38, 6.47], "N87": [1.17, 2.86, 10.68], "N88": [6.04, 8.19, 7.69], "N89": [8.58, 10.01, 3.69], "N90": [6.69, 1.64, 4.13], "N91": [2.9, 1.29, 8.42], "N92": [3.86, 9.33, 9.39], "N93": [2.34, 5.64, 6.58], "N94": [5.27, 6.83, 2.89], "N95": [7.3, 5.74, 7.82], "N96": [5.13, 2.9, 6.97], "N97": [8.31, 9.46, 0.56], "N98": [9.69, 4.82, 2.73], "N99": [4.41, 3.75, 4.01], "N100": [9.81, 0.56, 6.61], "N101": [7.1, 0.41, 6.77], "N102": [9.38, 1.06, 9.64], "N103": [6.82, 4.38, 2.23], "N104": [5.96, 9.05, 4.88], "N105": [8.92, 4.17, 10.49], "N106": [0.53, 3.06, 7.61], "N107": [2.39, 5.72, 3.46], "Fe108": [4.8, 7.65, 4.52]}}, "gap_in_hse06_ev": 3.47, "gap_in_r2scan_ev": 2.75, "levels": [{"charges": "+1/0", "above_valence_edge_in_hse06_ev": 0.77, "below_conduction_edge_in_hse06_ev": 2.7, "above_valence_edge_in_r2scan_ev": 0.69}, {"charges": "0/−1", "above_valence_edge_in_hse06_ev": 2.67, "below_conduction_edge_in_hse06_ev": 0.8, "above_valence_edge_in_r2scan_ev": 2.37}, {"charges": "−1/−2", "above_valence_edge_in_hse06_ev": 3.97, "below_conduction_edge_in_hse06_ev": -0.5, "above_valence_edge_in_r2scan_ev": 3.14, "notes_on_hse06": ["Here it lies above the conduction edge, so charge −2 is at best metastable."]}], "vertical_levels": [{"from_charge": "+1", "to_charge": "0", "above_valence_edge_in_hse06_ev": 1.54, "below_conduction_edge_in_hse06_ev": 1.93}, {"from_charge": "0", "to_charge": "+1", "above_valence_edge_in_hse06_ev": 0.08, "below_conduction_edge_in_hse06_ev": 3.39}, {"from_charge": "0", "to_charge": "−1", "above_valence_edge_in_hse06_ev": 3.8, "below_conduction_edge_in_hse06_ev": -0.33, "notes_on_hse06": ["Here it lies within the conduction band."]}, {"from_charge": "−1", "to_charge": "0", "above_valence_edge_in_hse06_ev": 1.79, "below_conduction_edge_in_hse06_ev": 1.68}, {"from_charge": "−2", "to_charge": "−1", "above_valence_edge_in_hse06_ev": 2.83, "below_conduction_edge_in_hse06_ev": 0.64}], "u_by_charge_in_hse06_ev": {"0": 1.9, "−1": 1.3}, "states_in_hse06": [{"charge": "+1", "unpaired_electrons": 4, "carriers": "on or beside the defect", "lowest_of_the_charges_tried_at_fermi_levels": "below 0.77 eV", "formation_energy_in_r2scan_ev": 2.94, "correction_included_in_hse06_ev": 0.28, "bonds_of_the_added_Fe": "N at 1.79, N at 1.84, N at 1.90, N at 1.95 Å", "atoms_with_most_spin": [{"atom": "Fe108", "spin": 3.53}, {"atom": "N94", "spin": 0.19, "from_the_added_atom_angstrom": 1.9, "bonds": "Al at 1.91, Al at 1.91, Al at 1.94, Fe at 1.95 Å"}, {"atom": "N104", "spin": 0.14, "from_the_added_atom_angstrom": 1.9, "bonds": "Al at 1.82, Al at 1.84, Al at 1.86, Fe at 1.90 Å"}], "other_minima": [{"uncorrected_energy_over_this_in_hse06_ev": 0.29, "unpaired_electrons": 6}, {"uncorrected_energy_over_this_in_hse06_ev": 0.63, "unpaired_electrons": 2}], "unpaired_electrons_tried_in_either_method": [0, 2, 4, 6], "starts": {"HSE06": 3, "r²SCAN": 13}, "largest_force_ev_per_angstrom": 0.032, "relaxed_positions_of_atoms_that_moved_over_0.15_angstrom": {"Al34": [3.35, 5.06, 5.03], "Al42": [6.75, 5.68, 3.61], "N81": [4.86, 6.12, 5.6]}}, {"charge": "0", "unpaired_electrons": 5, "carriers": "on or beside the defect", "lowest_of_the_charges_tried_at_fermi_levels": "above 0.77 eV and below 2.67 eV", "formation_energy_in_r2scan_ev": 3.63, "bonds_of_the_added_Fe": "N at 1.90, N at 1.91, N at 1.93, N at 1.97 Å", "atoms_with_most_spin": [{"atom": "Fe108", "spin": 4.04}, {"atom": "N81", "spin": 0.24, "from_the_added_atom_angstrom": 1.9, "bonds": "Al at 1.80, Al at 1.90, Fe at 1.90 Å"}, {"atom": "N60", "spin": 0.17, "from_the_added_atom_angstrom": 1.9, "bonds": "Al at 1.87, Al at 1.87, Fe at 1.91, Al at 1.92 Å"}, {"atom": "N94", "spin": 0.16, "from_the_added_atom_angstrom": 2.0, "bonds": "Al at 1.88, Al at 1.88, Al at 1.95, Fe at 1.97 Å"}], "unpaired_electrons_tried_in_either_method": [1, 3, 5], "starts": {"HSE06": 1, "r²SCAN": 14}, "largest_force_ev_per_angstrom": 0.025}, {"charge": "−1", "unpaired_electrons": 4, "carriers": "on or beside the defect", "lowest_of_the_charges_tried_at_fermi_levels": "above 2.67 eV", "formation_energy_in_r2scan_ev": 6.0, "correction_included_in_hse06_ev": 0.08, "bonds_of_the_added_Fe": "N at 1.96, N at 2.01, N at 2.03, N at 2.11 Å", "atoms_with_most_spin": [{"atom": "Fe108", "spin": 3.57}], "other_minima": [{"uncorrected_energy_over_this_in_hse06_ev": 0.13, "unpaired_electrons": 4}], "unpaired_electrons_tried_in_either_method": [0, 2, 4], "starts": {"HSE06": 2, "r²SCAN": 15}, "largest_force_ev_per_angstrom": 0.011, "relaxed_positions_of_atoms_that_moved_over_0.15_angstrom": {"Al6": [5.52, 3.95, 5.38], "Al18": [8.44, 0.95, 4.86], "Al34": [3.16, 4.96, 5.1], "Al42": [6.81, 5.67, 3.52], "Al52": [7.69, 10.37, 2.25], "N66": [7.9, 1.86, 0.81], "N68": [2.43, 2.58, 5.53], "N81": [4.82, 5.64, 5.8], "N89": [8.79, 9.85, 3.76], "N90": [7.05, 1.27, 3.64], "N93": [2.17, 5.67, 6.64], "N94": [5.37, 6.67, 2.85], "Fe108": [4.83, 7.42, 4.66]}}, {"charge": "−2", "unpaired_electrons": 3, "carriers": "on or beside the defect", "formation_energy_in_r2scan_ev": 9.14, "correction_included_in_hse06_ev": 0.43, "bonds_of_the_added_Fe": "N at 1.91, N at 1.97, N at 2.04, Al at 2.74 Å", "atoms_with_most_spin": [{"atom": "Fe108", "spin": 3.26}, {"atom": "Al37", "spin": -0.21, "from_the_added_atom_angstrom": 2.7, "bonds": "N at 1.83, N at 1.93, N at 2.05, N at 2.09, Fe at 2.74 Å"}], "other_minima": [{"uncorrected_energy_over_this_in_hse06_ev": -0.08, "unpaired_electrons": 5, "carriers": "some trapped elsewhere in the film"}], "unpaired_electrons_tried_in_either_method": [1, 3, 5], "starts": {"HSE06": 2, "r²SCAN": 21}, "largest_force_ev_per_angstrom": 0.019, "relaxed_positions_of_atoms_that_moved_over_0.15_angstrom": {"Al6": [5.52, 3.74, 5.42], "Al7": [6.97, 2.49, 2.31], "Al11": [10.51, 9.51, 3.12], "Al21": [5.1, 5.75, 10.46], "Al28": [4.64, 4.1, 8.14], "Al34": [3.09, 4.76, 5.26], "Al37": [5.42, 6.52, 7.18], "Al38": [9.6, 2.43, -0.13], "Al42": [6.76, 5.69, 3.6], "Al45": [3.01, 9.96, 4.8], "Al46": [0.49, 4.94, 7.24], "Al52": [7.69, 10.34, 2.28], "N54": [5.88, 4.18, 9.71], "N65": [1.18, 10.44, 4.51], "N66": [7.89, 1.91, 0.78], "N68": [2.45, 2.64, 5.54], "N71": [4.26, 6.46, 8.87], "N81": [4.65, 5.05, 6.42], "N89": [8.8, 9.84, 3.79], "N90": [7.06, 1.27, 3.62], "N93": [2.07, 5.7, 6.63], "N94": [5.31, 6.65, 2.9], "N96": [5.15, 2.63, 6.98], "N107": [2.32, 5.59, 3.54], "Fe108": [4.94, 7.57, 4.69]}}]}